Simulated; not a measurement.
{"formula": "BaPH", "space_group": "R3m", "property": "spin–orbit splittings at the band edges", "method": {"name": "r²SCAN with spin–orbit coupling", "program": "dft", "known_error": "In our tests on 11 semiconductors with no atom heavier than tellurium, r²SCAN's split-off energies were typically 5% under the measured ones (in Carrier and Wei, arXiv:cond-mat/0403409), while its gaps are usually too narrow, and its spin splittings have had only one test against measurement (Sakano et al., arXiv:1205.3005)."}, "notes": ["The bands, and so the gap, were made self-consistent with spin–orbit coupling, with no atom moved.", "Coordinates of k are in the reciprocal axes of the conventional cell."], "structure": {"cell": {"a": 4.924, "c": 10.667}, "sites": [["Ba", "3a", 0, 0, 0], ["P", "3a", 0, 0, 0.4968], ["H", "3a", 0, 0, 0.3617]], "relaxed_in": "r²SCAN", "starting_structure": "a calculated one from the Open Quantum Materials Database"}, "values": {"r²SCAN_gap_without_the_coupling_eV": 1.08, "r²SCAN_gap_with_the_coupling_eV": 1.05, "valence_top_at": "Γ", "conduction_bottom_at": "zone-boundary point k = (0, 0.5, 1)", "valence_spin_splitting_meV": 0, "valence_spin_splitting_coefficient_α_eV_Å": "under 0.05", "conduction_spin_splitting_meV": 0, "conduction_spin_splitting_coefficient_α_eV_Å": 0.11}, "ground_state": {"method": "r²SCAN", "program": "dft", "energy_above_hull_meV_per_atom": 0, "magnetic_order": "none"}, "notes_on_the_results": {"notes": ["Without the coupling, neither edge is a threefold level that lies clear of the other bands, so no split-off energy is given.", "Spins at the valence edge: the band's two branches lie within 1 meV of each other. Near Γ they have no splitting that is linear in k, or one with a coefficient under 0.05 eV Å.", "Spins at the conduction edge: the band's two branches lie within 1 meV of each other. Near the zone-boundary point k = (0, 0.5, 1) they part by 2αk, with a linear coefficient α of 0.11 eV Å along [1 0 0] and next to nothing across it. The spins keep mostly to one axis, roughly along [1 3 1]. Their component along it makes up 93% of their squared length, with each direction of k weighted by its splitting squared. The points that are equivalent to it, or nearly, have other axes, and over them all the share is 36%. Rashba's pattern makes up 61% of the spins' squared length, with the same weights.", "The remaining notes are on the crystal's structure and ground state.", "At its size, the gap in r²SCAN is typically 20 to 40% too narrow, by our tests, and can be under half the real one."]}, "run_times": {"this_property": ["r²SCAN+SOC single point with band energies (3 atoms, 5×5×5 k-mesh, with a search for the band edges over many further k-points): 7 s on 4 vCPUs (AMD EPYC)."]}}